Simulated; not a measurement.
{"material": "amorphous Si₅₆N₄₄ at 2.440 g/cm³", "family": "covalent amorphous films", "design": {"base": "Si", "second": "N", "second_percent": 44, "third": null, "third_percent": 0, "fourth": null, "fourth_percent": 0, "packing": 87}, "nominal_atomic_percent": {"N": 44.0, "Si": 56.0}, "method": "One cell of this glass, which learned potentials quenched from the melt and DFT then relaxed. One cell's values scatter about the glass's. Springs hindered gas molecules from forming while it was hot, and where there is Si they also hinder any O from bonding to C or H. The density is an input. So fast a quench leaves far more dangling bonds than a real film has, and the composition may really crystallise or unmix. VASP then calculated the cells in r²SCAN+rVV10 at one k-point, without spin. A cell counts as relaxed if no force is over 0.15 eV/Å. A learned potential proposes how the ions follow a strain or a field, and directions in which it slides are pinned. That can leave one cell's modulus a fifth too high. The moduli are Voigt's averages, an upper bound. Neighbours are counted within 0.4 Å of the sum of their covalent radii but not across four-membered rings, and their means are over the atoms other than hydrogen. The mean bond length averages each kind of bond's median, and leaves out bonds to hydrogen. The formation energy is from the elements' crystals and molecules, whose runs had their own cutoff and k-meshes, with no correction. The electrons' responses are plain r²SCAN's. The spectrum is of independent electrons on a finer mesh, with the empty bands raised by HSE06's shift. The index is at 633 nm, from ε∞ in a finite field, with that spectrum's dispersion. A defect's absorption can pull a cell's index below √ε∞.", "check_against_measurements": {"summary": "Against measurements on deposited films, at their measured densities, this method's mean error, and its root-mean-square error in a change, were: Young's modulus 15% high and 31% (9 cases, and 4 with no value); index 31% high and 76% (10 cases, and 7 with no value); dielectric constant κ 4% low and 23% (13 cases, and 1 with no value). Over amorphous materials of all sorts, they were 1% high and 2% for 50 bond lengths, and 1% high and 13% for 53 coordination numbers. The index did no better than predicting no change. No formation energy or thermal conductivity was compared.", "properties": {"Young's modulus": {"bar": "missed, with an error in a change of 31%, against a bar of 22% and 143% for predicting no change", "least_change_taken_as_resolved": "37%"}, "dielectric constant κ": {"bar": "missed, with an error in a change of 23%, against a bar of 15% and 40% for predicting no change", "least_change_taken_as_resolved": "27%"}, "mean bond length": {"bar": "missed, with an error in a change of 2.7% among films, against a bar of 2% and 22% for predicting no change", "least_change_taken_as_resolved": "4%"}, "mean coordination number": {"bar": "missed, with an error in a change of 13% (15% among films), against a bar of 10% and 69% for predicting no change", "least_change_taken_as_resolved": "17%"}}, "failed": {"refractive index": "an error in a change of 76%, against a bar of 3.5% and 18% for predicting no change"}}, "atoms_in_the_cell": {"N": 44, "Si": 56}, "density_g_per_cm3": 2.44, "youngs_modulus_gpa": 171.209, "mean_coordination": 3.5, "mean_bond_length_angstrom": 1.907, "formation_energy_ev_per_atom": -0.685, "pressure_gpa": -2.885, "static_dielectric_constant": 9.141, "refractive_index": 2.729, "bulk_modulus_gpa": 107.477, "shear_modulus_gpa": 69.343, "electronic_dielectric_constant": 5.825, "hse06_gap_between_levels_at_gamma_ev": 1.672, "failures": [], "structure_from_the_learned_potential": {"cubic_cell_side_angstrom": 11.421, "positions_angstrom": {"N": [[7.051, 0.468, 3.762], [7.137, 3.554, 3.823], [3.051, 7.792, 10.798], [8.726, 10.423, 5.541], [10.646, 1.544, 10.211], [5.841, 9.289, 3.193], [1.676, 7.243, 1.706], [7.355, 7.189, 1.979], [7.088, 7.894, 5.634], [1.673, 10.07, 0.451], [8.762, 1.795, 5.551], [0.266, 4.578, 7.365], [10.173, 9.727, 0.535], [3.088, 10.349, 9.542], [7.227, 9.841, 0.677], [1.651, 8.32, 8.288], [0.307, 7.816, 10.812], [10.106, 0.398, 7.648], [9.495, 6.268, 6.601], [4.279, 0.55, 7.572], [1.543, 11.083, 7.179], [8.638, 9.435, 2.939], [4.395, 9.887, 0.778], [7.603, 9.319, 7.989], [1.684, 5.707, 9.617], [5.705, 6.201, 3.965], [0.155, 10.387, 9.547], [9.099, 6.555, 4.172], [2.048, 2.318, 6.73], [1.752, 3.134, 10.71], [7.259, 0.587, 7.724], [5.837, 10.809, 9.848], [3.197, 8.802, 3.488], [5.99, 10.511, 5.822], [5.817, 0.929, 0.815], [8.7, 11.011, 9.992], [10.24, 7.343, 1.839], [4.567, 7.297, 1.665], [5.911, 1.97, 5.742], [0.147, 5.17, 0.552], [5.85, 4.744, 1.582], [4.144, 1.558, 10.158], [3.115, 5.103, 0.61], [8.848, 4.813, 1.831]], "Si": [[5.857, 6.325, 2.222], [5.835, 10.705, 0.166], [1.959, 0.391, 0.843], [10.23, 0.085, 9.324], [9.278, 0.911, 1.84], [4.234, 3.946, 1.43], [1.664, 7.408, 9.795], [0.192, 9.53, 11.065], [7.259, 8.904, 2.13], [5.64, 7.768, 4.741], [7.257, 2.008, 4.625], [8.67, 0.519, 6.725], [3.406, 0.823, 4.224], [1.148, 6.581, 4.859], [3.104, 9.498, 11.079], [2.238, 7.366, 6.849], [1.778, 5.275, 7.922], [7.314, 3.861, 2.079], [0.682, 3.296, 6.231], [1.466, 4.246, 4.257], [7.308, 9.438, 6.388], [10.373, 7.063, 5.273], [5.636, 10.935, 4.166], [4.236, 1.665, 0.47], [8.054, 6.404, 5.574], [10.404, 9.514, 5.524], [9.575, 2.275, 11.389], [0.935, 1.585, 10.525], [2.789, 0.738, 6.569], [1.64, 8.121, 3.198], [10.149, 9.081, 2.137], [7.349, 1.834, 0.979], [4.889, 3.435, 5.758], [1.64, 4.741, 11.097], [3.149, 6.818, 0.839], [3.199, 3.462, 7.472], [4.354, 0.078, 9.25], [3.568, 3.262, 3.769], [0.241, 9.985, 3.56], [1.624, 10.069, 8.579], [8.751, 10.65, 0.262], [9.932, 4.927, 7.638], [10.515, 1.93, 5.169], [7.338, 10.658, 8.918], [8.585, 10.995, 3.756], [5.816, 0.574, 6.756], [10.364, 4.056, 1.236], [3.61, 8.793, 5.275], [6.466, 4.866, 4.876], [0.169, 6.88, 0.874], [11.367, 11.36, 6.488], [1.307, 0.634, 3.046], [8.895, 6.446, 2.468], [2.781, 2.371, 9.493], [4.392, 8.92, 2.257], [11.397, 2.726, 3.1]]}}, "structure_relaxed_by_dft": {"cubic_cell_side_angstrom": 11.421, "positions_angstrom": {"N": [[7.036, 0.485, 3.752], [7.148, 3.551, 3.811], [3.053, 7.792, 10.798], [8.745, 10.406, 5.51], [10.664, 1.519, 10.212], [5.823, 9.421, 3.109], [1.671, 7.242, 1.709], [7.329, 7.208, 2.029], [7.04, 7.848, 5.658], [1.668, 10.075, 0.432], [8.77, 1.752, 5.52], [0.271, 4.568, 7.392], [10.174, 9.739, 0.531], [3.091, 10.361, 9.531], [7.233, 9.827, 0.641], [1.673, 8.33, 8.293], [0.313, 7.82, 10.812], [10.096, 0.377, 7.641], [9.509, 6.254, 6.576], [4.287, 0.533, 7.562], [1.534, 11.097, 7.171], [8.624, 9.466, 2.915], [4.384, 9.898, 0.752], [7.589, 9.325, 7.961], [1.685, 5.706, 9.624], [5.647, 6.153, 3.999], [0.155, 10.381, 9.53], [9.103, 6.595, 4.161], [2.064, 2.308, 6.8], [1.736, 3.132, 10.684], [7.259, 0.581, 7.727], [5.84, 10.809, 9.841], [3.201, 8.808, 3.498], [6.018, 10.528, 5.79], [5.812, 0.922, 0.808], [8.707, 11.002, 9.973], [10.232, 7.362, 1.833], [4.557, 7.323, 1.68], [5.929, 1.97, 5.753], [0.147, 5.174, 0.558], [5.839, 4.769, 1.602], [4.169, 1.577, 10.139], [3.118, 5.105, 0.617], [8.839, 4.825, 1.825]], "Si": [[5.828, 6.352, 2.263], [5.833, 10.693, 0.158], [1.961, 0.383, 0.84], [10.235, 0.075, 9.314], [9.215, 0.901, 1.846], [4.232, 3.956, 1.454], [1.669, 7.407, 9.792], [0.187, 9.534, 11.055], [7.223, 8.936, 2.129], [5.502, 7.598, 4.951], [7.263, 2.006, 4.622], [8.66, 0.491, 6.722], [3.417, 0.828, 4.242], [1.176, 6.534, 4.861], [3.108, 9.5, 11.06], [2.327, 7.38, 6.879], [1.79, 5.302, 7.92], [7.304, 3.87, 2.058], [0.71, 3.284, 6.273], [1.491, 4.221, 4.287], [7.289, 9.423, 6.358], [10.406, 7.054, 5.255], [5.627, 10.929, 4.127], [4.229, 1.664, 0.461], [8.065, 6.389, 5.554], [10.435, 9.501, 5.489], [9.59, 2.216, 11.404], [0.963, 1.566, 10.505], [2.804, 0.735, 6.577], [1.656, 8.087, 3.219], [10.144, 9.094, 2.137], [7.333, 1.833, 0.97], [4.919, 3.427, 5.789], [1.641, 4.733, 11.099], [3.152, 6.828, 0.843], [3.219, 3.487, 7.485], [4.361, 0.088, 9.246], [3.593, 3.272, 3.796], [0.266, 9.981, 3.532], [1.629, 10.075, 8.57], [8.745, 10.647, 0.24], [9.933, 4.873, 7.568], [10.518, 1.97, 5.2], [7.338, 10.656, 8.914], [8.549, 10.999, 3.757], [5.822, 0.565, 6.752], [10.364, 4.054, 1.239], [3.59, 8.897, 5.314], [6.477, 4.836, 4.876], [0.167, 6.886, 0.872], [11.359, 11.35, 6.489], [1.317, 0.659, 3.045], [8.882, 6.469, 2.462], [2.799, 2.393, 9.478], [4.381, 8.954, 2.262], [11.403, 2.753, 3.124]]}}, "run_times": ["melt and quenches on learned NEPs in LAMMPS, and an anneal on PET-MAD-S 1.6, 6 runs (100 atoms): 4,408 to 4,628 s each on 4 vCPUs (AMD EPYC).", "r²SCAN+rVV10 relaxation in VASP, 6 runs (100 atoms): 258 to 697 s each on 16 vCPUs (AMD EPYC, Intel Xeon).", "r²SCAN response to a field in VASP, 4 runs (100 atoms): 2,142 to 2,507 s each on 16 vCPUs (AMD EPYC).", "r²SCAN response to a field in VASP (again, by damped steps, as the Born charges had missed their sum rule), 4 runs (100 atoms): 2,549 to 8,492 s each on 16 vCPUs (AMD EPYC).", "r²SCAN+rVV10 force constants in VASP, 4 runs (100 atoms): 505 to 871 s each on 16 vCPUs (AMD EPYC).", "r²SCAN+rVV10 elastic constants in VASP, 6 runs (100 atoms): 764 to 1,198 s each on 16 vCPUs (AMD EPYC, Intel Xeon).", "HSE06 levels in VASP, 4 runs (100 atoms): 105 to 160 s each on 16 vCPUs (AMD EPYC).", "r²SCAN optical spectrum in VASP, 4 runs (100 atoms): 436 to 715 s each on 16 vCPUs (AMD EPYC, Intel Xeon)."]}